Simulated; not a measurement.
{"formula": "CuInS2", "space_group": "Pna2_1", "property": "phonon spectrum", "method": {"name": "harmonic phonons by finite displacements in r²SCAN", "program": "The DFT code for the forces and phonopy 4.13 for the interpolation, with our own scripts for the force constants and sums", "known_error": "In our tests of r²SCAN on insulators without moments, the highest optical frequency at Γ, without any longitudinal shift, was typically 1.3% from the measured one (91 crystals) and the entropy at 298 K 1.2% (62), with nine in ten within about 6 and 4%, but one soft polar mode was 30% too low."}, "notes": ["The force constants are from frozen waves at 8 distinct wavevectors, on a superlattice that is at least 12 Å across.", "The LO–TO splitting is from Born charges and ε∞ found by perturbation theory with r²SCAN.", "The optical frequencies at Γ are without the shift of the longitudinal modes.", "The sums over the modes are given whether or not the crystal survives to each temperature, and leave out anharmonicity and thermal expansion.", "An instability between the calculated wavevectors could be missed, as could a weak one to a uniform strain.", "The Debye temperature is that of a Debye spectrum with the same mean frequency, and can lie far from the usual one, which rests on the sound waves.", "The dispersion's lines are in the reciprocal axes of the conventional cell, and run from Γ up to the wave that doubles the primitive cell. A point with * is interpolated, which is least sure for the lowest branches, and can make a real mode imaginary. At ζ = 0 the longitudinal modes have their shift for that direction.", "Wavevectors q are in the reciprocal axes of the conventional cell.", "The remaining notes are on the crystal's structure and ground state.", "r²SCAN puts Cu's and Ag's filled d levels too high, so such a compound's gap is typically 0.6 to 1.1 eV too narrow, and can close."], "structure": {"cell": {"a": 6.769, "b": 7.797, "c": 6.432}, "sites": [["Cu", "4a", 0.0839, 0.1255, 0], ["In", "4a", 0.0869, 0.624, 0.002], ["S", "4a", 0.0714, 0.1117, 0.6425], ["S", "4a", 0.0925, 0.6389, 0.6143]], "relaxed_in": "r²SCAN", "starting_structure": "a calculated one from the Open Quantum Materials Database"}, "values": {"has_imaginary_modes": false, "highest_frequency_cm-1": 338, "optical_frequencies_at_gamma_cm-1": [51, 56, 56, 70, 73, 74, 75, 78, 80, 82, 89, 90, 92, 94, 125, 126, 137, 138, 140, 144, 144, 234, 237, 242, 243, 244, 252, 261, 274, 279, 284, 291, 291, 295, 297, 303, 304, 307, 314, 316, 318, 318, 321, 324, 331], "highest_longitudinal_frequency_at_gamma_cm-1": 338, "frequencies_at_zone_boundary_cm-1": {"q = (0, 0, 1/2)": [43, 43, 45, 45, 66, 66, 66, 66, 70, 70, 71, 71, 80, 80, 88, 88, 115, 115, 138, 138, 141, 141, 147, 147, 238, 238, 244, 244, 256, 256, 266, 266, 282, 282, 292, 292, 304, 304, 305, 305, 314, 314, 314, 314, 321, 321, 322, 322], "q = (1/2, 0, 0)": [44, 44, 48, 48, 53, 53, 69, 69, 73, 73, 78, 78, 90, 90, 91, 91, 102, 102, 131, 131, 141, 141, 142, 142, 242, 242, 245, 245, 252, 252, 263, 263, 282, 282, 292, 292, 296, 296, 304, 304, 311, 311, 319, 319, 323, 323, 331, 331], "q = (0, 1/2, 0)": [44, 44, 47, 47, 68, 68, 78, 78, 80, 80, 84, 84, 87, 87, 89, 89, 93, 93, 135, 135, 139, 139, 140, 140, 240, 240, 244, 244, 254, 254, 264, 264, 279, 279, 289, 289, 301, 301, 304, 304, 312, 312, 320, 320, 325, 325, 333, 333], "q = (1/2, 1/2, 0)": [58, 58, 58, 58, 60, 60, 65, 65, 77, 77, 77, 77, 92, 92, 94, 94, 115, 115, 118, 118, 141, 141, 142, 142, 245, 245, 248, 248, 254, 254, 258, 258, 284, 284, 291, 291, 292, 292, 303, 303, 321, 321, 321, 321, 323, 323, 329, 329], "q = (0, 1/2, 1/2)": [58, 58, 64, 64, 65, 65, 67, 67, 70, 70, 72, 72, 87, 87, 90, 90, 122, 122, 123, 123, 144, 144, 145, 145, 241, 241, 250, 250, 256, 256, 261, 261, 284, 284, 292, 292, 298, 298, 304, 304, 316, 316, 317, 317, 323, 323, 327, 327], "q = (1/2, 0, 1/2)": [59, 59, 59, 59, 66, 66, 66, 66, 71, 71, 71, 71, 76, 76, 76, 76, 127, 127, 127, 127, 144, 144, 144, 144, 246, 246, 246, 246, 259, 259, 259, 259, 286, 286, 286, 286, 304, 304, 304, 304, 312, 312, 312, 312, 323, 323, 323, 323], "q = (1/2, 1/2, 1/2)": [65, 65, 66, 66, 69, 69, 71, 71, 73, 73, 75, 75, 77, 77, 78, 78, 133, 133, 133, 133, 138, 138, 139, 139, 246, 246, 251, 251, 258, 258, 262, 262, 283, 283, 283, 283, 300, 300, 304, 304, 316, 316, 317, 317, 322, 322, 326, 326]}, "dispersion_cm-1": {"(ζ, 0, 0)": {"ζ = 0": [0, 0, 0, 51, 56, 56, 70, 73, 74, 75, 78, 80, 82, 89, 90, 92, 94, 125, 126, 137, 138, 140, 144, 144, 237, 242, 243, 244, 249, 253, 261, 274, 279, 284, 291, 291, 297, 297, 303, 304, 307, 314, 316, 319, 321, 324, 331, 338], "ζ = 1/4*": [25, 26, 52, 57, 60, 63, 65, 68, 70, 74, 74, 76, 81, 82, 89, 92, 93, 126, 128, 130, 140, 141, 143, 144, 240, 241, 244, 246, 248, 257, 259, 269, 280, 286, 292, 293, 295, 296, 299, 307, 308, 312, 317, 321, 321, 324, 330, 335], "ζ = 1/2": [44, 44, 48, 48, 53, 53, 69, 69, 73, 73, 78, 78, 90, 90, 91, 91, 102, 102, 131, 131, 141, 141, 142, 142, 242, 242, 245, 245, 252, 252, 263, 263, 282, 282, 292, 292, 296, 296, 304, 304, 311, 311, 319, 319, 323, 323, 331, 331]}, "(0, ζ, 0)": {"ζ = 0": [0, 0, 0, 51, 56, 56, 70, 73, 74, 75, 78, 80, 82, 89, 90, 92, 94, 125, 126, 137, 138, 140, 144, 144, 234, 237, 242, 244, 252, 254, 261, 275, 279, 284, 291, 295, 297, 300, 303, 304, 313, 316, 318, 319, 319, 321, 324, 334], "ζ = 1/4*": [23, 24, 48, 56, 61, 66, 67, 69, 75, 78, 78, 81, 85, 87, 89, 92, 94, 111, 133, 136, 137, 140, 142, 143, 236, 240, 242, 244, 253, 255, 260, 271, 279, 283, 290, 290, 299, 301, 305, 305, 308, 316, 319, 319, 322, 322, 329, 334], "ζ = 1/2": [44, 44, 47, 47, 68, 68, 78, 78, 80, 80, 84, 84, 87, 87, 89, 89, 93, 93, 135, 135, 139, 139, 140, 140, 240, 240, 244, 244, 254, 254, 264, 264, 279, 279, 289, 289, 301, 301, 304, 304, 312, 312, 320, 320, 325, 325, 333, 333]}, "(0, 0, ζ)": {"ζ = 0": [0, 0, 0, 51, 56, 56, 70, 73, 74, 75, 78, 80, 82, 89, 90, 92, 94, 125, 126, 137, 138, 140, 144, 144, 234, 241, 243, 244, 252, 256, 261, 274, 279, 284, 291, 295, 297, 297, 303, 304, 307, 314, 319, 319, 321, 324, 331, 332], "ζ = 1/4*": [26, 27, 50, 53, 61, 65, 66, 70, 71, 72, 76, 79, 82, 82, 83, 87, 91, 132, 132, 139, 139, 141, 141, 146, 235, 240, 243, 244, 253, 255, 262, 271, 284, 285, 288, 292, 298, 302, 304, 307, 308, 314, 317, 317, 322, 323, 327, 328], "ζ = 1/2": [43, 43, 45, 45, 66, 66, 66, 66, 70, 70, 71, 71, 80, 80, 88, 88, 115, 115, 138, 138, 141, 141, 147, 147, 238, 238, 244, 244, 256, 256, 266, 266, 282, 282, 292, 292, 304, 304, 305, 305, 314, 314, 314, 314, 321, 321, 322, 322]}}, "density_of_states": {"bin_width_cm-1": 20, "percent_of_modes": [0, 1, 6, 18, 9, 2, 7, 6, 0, 0, 0, 1, 12, 4, 10, 13, 9]}, "mean_frequency_cm-1": 189, "mean_frequency_by_element_cm-1": {"Cu": 110, "In": 123, "S": 262}, "debye_temperature_of_the_mean_frequency_K": 364, "widest_gap_cm-1": 87, "branch_groups": [{"branches": 24, "range_cm-1": [0, 147], "kinetic_energy_percent": {"Cu": 45, "In": 42, "S": 13}}, {"branches": 24, "range_cm-1": [234, 338], "kinetic_energy_percent": {"S": 87}}], "zero_point_energy_meV_per_atom": 35.2, "vibrational_free_energy_meV_per_atom": {"50 K": 34, "100 K": 30, "200 K": 11, "298 K": -19, "600 K": -151, "1000 K": -386}, "vibrational_entropy_J_per_K_mol_atoms": {"50 K": 4.6, "100 K": 12.0, "200 K": 24.4, "298 K": 33.1, "600 K": 49.8, "1000 K": 62.3}, "isochoric_heat_capacity_J_per_K_mol_atoms": {"50 K": 7.7, "100 K": 14.3, "200 K": 20.8, "298 K": 22.9, "600 K": 24.4, "1000 K": 24.7}, "isochoric_specific_heat_at_298_K_J_per_g_K": 0.377, "mean_on_site_force_constant_N_per_m": {"Cu": 57, "In": 152, "S": 141}, "rms_displacement_along_one_axis_at_298_K_Å": {"Cu": 0.129, "In": 0.104, "S": 0.1}, "rms_displacement_along_one_axis_at_0_K_Å": {"Cu": 0.054, "In": 0.041, "S": 0.051}, "rms_displacement_by_axis_at_298_K_Å": {"Cu": {"a": 0.13, "b": 0.131, "c": 0.126}, "In": {"a": 0.105, "b": 0.105, "c": 0.103}, "S": {"a": 0.102, "b": 0.101, "c": 0.098}}}, "measured": ["Measured on CuInS2 (roquesite, I-42d): Debye temperature 273 K (extrapolated to 0 K).", "Measured on CuInS2 (chalcopyrite, I-42d): Debye temperature 273 K (low-temperature limit, T to 0 K).", "Measured on CuInS2 (I-42d): highest zone-centre phonon 328 cm⁻¹ (infrared spectroscopy)."], "ground_state": {"method": "r²SCAN", "program": "dft", "energy_above_hull_meV_per_atom": 0, "magnetic_order": "none"}, "notes_on_the_results": {"notes": ["The zone's boundary is listed only where a wave doubles the cell. The softest mode there has 51% of its kinetic energy on In, 27% on Cu and 22% on S, and moves the atoms mostly along a."]}, "run_times": {"this_property": ["r²SCAN single point, 110 runs: from 15 s (16 atoms, 192 k-points) to 2.5 min (32 atoms, 96 k-points) on 16 vCPUs, summing to 1.9 h.", "r²SCAN DFPT permittivity and Born charges with their ground state (16 atoms, 120 k-points, further k-points of its own for the field's response): 1.9 min on 16 vCPUs (Intel Xeon).", "phonopy, phonon spectrum and thermal properties from given force constants (16 atoms): 3 s on 4 vCPUs (AMD EPYC).", "phonopy, phonon density of states from given force constants (16 atoms): 2 s on 4 vCPUs (AMD EPYC).", "phonopy, phonon dispersion from given force constants (16 atoms): 2 s on 4 vCPUs (AMD EPYC).", "Together these used 32 vCPU-hours."]}}